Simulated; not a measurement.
{"formula": "Cs3KCu2F9", "space_group": "P-3m1", "property": "refractive index and optical absorption", "method": {"name": "r²SCAN by independent particles, moved to HSE06's gap, without excitons, local fields, phonons or spin–orbit coupling", "program": "dft", "known_error": "We have no test on magnets, and in our tests on 54 other crystals with direct gaps over 1.2 eV, it missed the refractive index measured below the gap by 3% on average."}, "notes": ["In a magnet one shift for all transitions is crude, and those within an ion's own shell, which colour many such crystals, are missing. Its magnetic order, with its orbitals, has less symmetry than the given structure, and so adds to any difference between polarisations. Domains, or warmth, would average that part out.", "HSE06 can hold up moments and open a false gap in a compound of more than divalent copper that is really a metal.", "The onsets share the error of HSE06's gap. In our tests on 44 magnetic insulators of 3d metals, HSE06 missed the measured gap, mostly an edge of absorption, by 0.7 eV on average, and was usually too wide.", "The remaining notes are on the crystal's structure and ground state.", "r²SCAN can choose the wrong magnetic order, or give one to a crystal that really has none."], "caution": "Some of these results are doubtful; see the notes after them.", "values": {"refractive_index_at_long_wavelengths": 2.37, "electronic_permittivity": 5.61, "refractive_index_at_589_nm": 1.69, "refractive_index_at_589_nm_by_polarisation": {"across c": 1.68, "along c": 1.7}, "birefringence_at_long_wavelengths": 1.541, "birefringence_at_589_nm": 1.391, "abbe_number": null, "onset_of_direct_absorption_at_1_per_μm_eV": 0.92, "onset_above_band_gap_eV": 0.03, "onset_of_direct_absorption_at_10_per_μm_eV": 0.92, "direct_absorption_at_589_nm_per_μm": 0.061, "efficiency_of_an_ideal_solar_cell_0.5_μm_thick_by_direct_absorption_percent": 17.2}, "structure": {"cell": {"a": 6.131, "c": 7.662}, "sites": [["Cs", "1a", 0, 0, 0], ["Cs", "2d", "1/3", "2/3", 0.3402], ["K", "1b", 0, 0, 0.5], ["Cu", "2d", "1/3", "2/3", 0.8552], ["F", "3e", 0.5, 0, 0], ["F", "6i", 0.1873, 0.8127, 0.7088]], "relaxed_in": "r²SCAN", "starting_structure": "a calculated one from the Alexandria database"}, "ground_state": {"method": "r²SCAN", "program": "dft", "energy_above_hull_meV_per_atom": 43, "magnetic_order": "antiferromagnetic"}, "notes_on_the_results": {"notes": ["Every transition is moved up by 0.37 eV, which makes the least direct gap 0.92 eV, as in HSE06. The band gap in HSE06 is 0.89 eV, and without phonons nothing is absorbed between the two.", "The transition across r²SCAN's least direct gap is weak: its Kane energy 2|p|²/m is 0.18 eV, as a mean over polarisations (0.19 across c and 0.16 along c). No transition at that point up to 3.0 eV higher has a mean Kane energy of 1 eV. But absorption is strong just above that gap, so the transition across the least direct gap doesn't describe the edge.", "Some polarisation reaches 1 per μm at 0.92 eV, and at 1.95 eV all of them do, a spread of 1.03 eV. In between, the strongest absorption falls back to 0.00 per μm, at 1.67 eV.", "Up to 8 eV, the mean ε₂, smoothed by 0.1 eV, has peaks of 0.72 at 2.3 eV, 2.2 at 2.8 eV and 2.4 at 5.1 eV.", "Light of 589 nm lies above the direct gap, so the index there is the real part of a complex one, which we haven't tested and which can change fast with the wavelength. The mean index rises by 0.2928 from 656 to 486 nm, for an Abbe number of 2.4, which doesn't count, since the crystal absorbs at or near those wavelengths.", "Sunlight (AM1.5G) offers 52.1 mA/cm² above the band gap of 0.89 eV, of which a film 500 nm thick on a mirror, with no reflection at its front, absorbs 31.5. With only the radiative loss of a perfect absorber with that gap, a film's efficiency would be 17.2%.", "The order of its spins splits polarisations that the given structure makes alike, so the spread of the onsets is unsure, and the birefringence may owe something to that order.", "The remaining notes are on the crystal's structure and ground state.", "In its magnetic order, a distortion strains the crystal by up to 2.1% and shifts atoms by up to 0.06 Å, which is averaged out in the structure that is given.", "Without a U, the gap in r²SCAN of a compound with moments on an open d shell can be several times too narrow."]}, "run_times": {"this_property": ["HSE06 single point with band energies (30 atoms, 24 k-points, bands at 6 k-points, spin-polarised): 89 s on 32 vCPUs (Intel Xeon).", "PBEsol+U single point (30 atoms, 9 k-points, spin-polarised): 19 s on 4 vCPUs (Intel Xeon).", "HSE06 single point (30 atoms, 24 k-points, spin-polarised): 35 s on 32 vCPUs (Intel Xeon).", "r²SCAN single point with independent-particle optics (30 atoms, 72 k-points, 238 bands, k·p interpolation between the k-points, spin-polarised): 96 s on 16 vCPUs (Intel Xeon).", "r²SCAN single point with independent-particle optics (30 atoms, 72 k-points, 1 k-point for the optics, 40 empty bands, spin-polarised): 59 s on 16 vCPUs (Intel Xeon).", "Together these used 1.8 vCPU-hours."]}}